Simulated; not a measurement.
{"formula": "Y2ZrCo2", "space_group": "Immm", "property": "electric field gradients and quadrupole couplings", "method": {"name": "r²SCAN", "program": "dft", "known_error": "In our tests on 74 crystals, none a known magnet or with a U, 83 quadrupole couplings lay typically 10% from the measured ones, but small ones can be far off, and in four salts with nearly degenerate d orbitals Fe's Mössbauer splittings were mostly 1.6 to 3 times too large."}, "notes": ["The gradients are for atoms at rest. Vzz is the tensor's principal value of largest size. A coupling is the size of eQVzz/h, for the isotope's tabulated quadrupole moment Q (Stone, IAEA, INDC(NDS)-0833, 2021).", "The gradients are those of the magnetic state, whose order, uneven filling of the orbitals or slight distortion can give a site a gradient or an asymmetry that the structure's symmetry forbids. Where it makes a site's atoms differ, the largest is given. An NQR line leaves out the hyperfine field of that order, which would split it.", "The remaining notes are on the crystal's structure and ground state.", "r²SCAN puts the magnetic metals Cr, Fe and Co too low in energy beside many of their compounds, so one that has been made can seem unstable, most of all where that element is among its competing phases.", "r²SCAN can give a metal moments that are too large, or that the real one lacks, and can choose the wrong order."], "caution": "Some of these results are doubtful; see the notes after them.", "values": {"sites": {"Y": {"Vzz_1e21_V_per_m2": 4.76, "asymmetry": 0.48}, "Zr": {"Vzz_1e21_V_per_m2": 5.39, "asymmetry": 0.78, "isotope": "91Zr", "quadrupole_coupling_size_MHz": 23.0, "highest_NQR_line_MHz": 6.29}, "Co": {"Vzz_1e21_V_per_m2": -3.06, "asymmetry": 0.38, "Vzz_axis": "along c", "isotope": "59Co", "quadrupole_coupling_size_MHz": 31.0, "highest_NQR_line_MHz": 6.55}}}, "structure": {"cell": {"a": 3.765, "b": 5.783, "c": 9.509}, "sites": [["Y", "4i", 0, 0, 0.3005], ["Zr", "2b", 0, 0.5, 0.5], ["Co", "4g", 0, 0.3031, 0]], "relaxed_in": "r²SCAN", "starting_structure": "a calculated one from the Alexandria database"}, "ground_state": {"method": "r²SCAN", "program": "dft", "energy_above_hull_meV_per_atom": 101, "magnetic_order": "antiferromagnetic"}, "notes_on_the_results": {"notes": ["By Löwdin's projections, Co's d orbitals hold 7.95 electrons, and dxy + dx²−y² − (dxz + dyz)/2 − dz² is −0.01, with z along the axis of Vzz. These counts move charge from anions to cations, so they compare only between sites with like neighbours, and to about 0.03 electron. A positive imbalance makes Vzz more positive, but uneven p orbitals, which aren't counted, often outweigh it.", "At Y and Zr, a coarser mesh of k-points may change the gradient by up to a quarter, or by 0.04 × 10²¹ V/m² where it is small.", "The remaining notes are on the crystal's structure and ground state.", "In its magnetic order, a distortion strains the crystal by up to 0.3% and shifts atoms by up to 0.02 Å, which is averaged out in the structure that is given."]}, "run_times": {"this_property": ["r²SCAN single point with electric field gradients, 6 runs (10 atoms, spin-polarised): from 2.3 min (960 k-points) to 7.9 min (1,800 k-points) on 16 vCPUs (AMD EPYC), summing to 31 min.", "r²SCAN single point with electric field gradients, with its SCF unconverged (10 atoms, 1,800 k-points, spin-polarised): 11 min on 16 vCPUs (AMD EPYC).", "r²SCAN single point, 2 runs (10 atoms, 480 k-points, spin-polarised): 1.7 to 2.9 min each on 16 vCPUs (AMD EPYC).", "Together these used 12 vCPU-hours."]}}